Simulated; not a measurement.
{"formula": "Rb3Na2TlBi2", "space_group": "P3m1", "property": "effective masses", "method": {"name": "r²SCAN+rVV10 without spin–orbit coupling or phonons, as the bare bands' conductivity masses, averaged over each edge's carriers at 300 K", "program": "The DFT code and BoltzTraP2 26.3.1", "known_error": "In our tests on two lead chalcogenides, of whose gaps spin–orbit coupling takes much, masses without it were about four times the measured ones or more."}, "notes": ["A carrier's mass is the harmonic mean over directions.", "The distance to the next band is the least at one k-point, among the states within 0.1 eV of the edge.", "The remaining notes are on the crystal's structure and ground state.", "The ground state's two gaps alone don't show whether spin–orbit coupling has inverted the bands.", "Without spin–orbit coupling, the gap in r²SCAN+rVV10 of a compound of Pb, Bi or Po can be far wider than the real one, as it is in PbTe and Bi₂Te₃.", "With spin–orbit coupling a gap in r²SCAN+rVV10 is usually too narrow, unless the bands are inverted, so it needn't be nearer the real one than the gap without."], "caution": "Some of these results are doubtful; see the notes after them.", "structure": {"cell": {"a": 5.643, "c": 11.551}, "sites": [["Rb", "1a", 0, 0, 0], ["Rb", "1a", 0, 0, 0.3346], ["Rb", "1b", "1/3", "2/3", 0.5161], ["Na", "1c", "2/3", "1/3", 0.1638], ["Na", "1c", "2/3", "1/3", 0.7201], ["Tl", "1b", "1/3", "2/3", 0.8326], ["Bi", "1a", 0, 0, 0.6819], ["Bi", "1b", "1/3", "2/3", 0.1699]], "relaxed_in": "r²SCAN+rVV10", "starting_structure": "a calculated one from the Open Quantum Materials Database"}, "values": {"electron_mass_mₑ": 0.57, "electron_masses_by_direction_mₑ": {"in the ab plane": 0.61, "along c": 0.51}, "electron_density_of_states_mass_mₑ": 3.0, "effective_density_of_conduction_states_at_300_K_per_cm3": 1.3e+20, "conduction_bottom_at": "A", "distance_to_the_next_conduction_band_eV": 0.5, "hole_mass_mₑ": 0.98, "hole_masses_by_direction_mₑ": {"in the ab plane": 1.2, "along c": 0.71}, "hole_density_of_states_mass_mₑ": 1.6, "effective_density_of_valence_states_at_300_K_per_cm3": 4.9e+19, "valence_top_at": "K", "distance_to_the_next_valence_band_eV": 0.61}, "ground_state": {"method": "r²SCAN+rVV10", "program": "dft", "energy_above_hull_meV_per_atom": 45, "magnetic_order": "none"}, "notes_on_the_results": {"notes": ["Spin–orbit coupling, which is left out, takes much of HSE06's least direct gap, so the real masses may be far from these, and even several times lighter.", "Spin–orbit coupling may invert these bands, which would make these masses false."]}, "run_times": {"this_property": ["r²SCAN+rVV10 single point with band energies (8 atoms, 72 k-points, bands at 31 k-points): 22 s on 4 vCPUs (Intel Xeon).", "r²SCAN+rVV10 single point with band energies, 4 runs (8 atoms, 72 k-points): from 19 s (bands at 211 k-points) to 34 s (bands at 253 k-points) on 16 vCPUs (Intel Xeon), summing to 91 s.", "BoltzTraP2, band interpolation and Boltzmann transport (8 atoms, 3 bands, 455 irreducible k-points): 4 s on 4 vCPUs (Intel Xeon).", "Together these used 26 vCPU-minutes."]}}